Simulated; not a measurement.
{"formula": "TlAg5Te4", "space_group": "Immm", "property": "band gap", "method": {"name": "HSE06, without phonons or spin–orbit coupling, but for the values that name the coupling", "program": "dft", "known_error": "In our tests HSE06 closed several narrow gaps, of up to 0.3 eV, and an optical one of 0.75 eV. A zero can also be false where the real crystal has a lower symmetry."}, "notes": ["The calculation keeps the crystal's symmetry, so it could miss a gap that needs orbitals or charges to order, or atoms to pair."], "values": {"band_gap_eV": 0.0, "band_gap_with_spin_orbit_eV": 0.0}, "structure": {"cell": {"a": 4.258, "b": 8.433, "c": 15.204}, "sites": [["Tl", "2a", 0, 0, 0], ["Ag", "2d", 0.5, 0, 0.5], ["Ag", "8l", 0, 0.277, 0.3176], ["Te", "4h", 0, 0.2106, 0.5], ["Te", "4i", 0, 0, 0.2175]], "relaxed_in": "r²SCAN+rVV10", "starting_structure": "a calculated one from the Alexandria database"}, "ground_state": {"method": "r²SCAN+rVV10", "program": "dft", "energy_above_hull_meV_per_atom": 81, "band_gap_eV": 0.0, "band_gap_with_spin_orbit_eV": 0.0, "magnetic_order": "none"}, "notes_on_the_results": {"notes": ["When HSE06 is made self-consistent with spin–orbit coupling, there is still no gap."]}, "run_times": {"this_property": ["HSE06 single point with band energies (10 atoms, 80 k-points, bands at 7 k-points): 54 s on 16 vCPUs (AMD EPYC).", "HSE06 single point (10 atoms, 80 k-points): 13 s on 16 vCPUs (AMD EPYC 9R45).", "r²SCAN+SOC single point with band energies (10 atoms, 120 k-points, with a search for the band edges over many further k-points): 39 s on 16 vCPUs (Intel Xeon).", "HSE06+SOC single point with band energies (10 atoms, 80 k-points, bands at 2 k-points): 6.9 min on 32 vCPUs (Intel Xeon).", "r²SCAN single point, 2 runs (10 atoms): 12 s (40 k-points) and 50 s (384 k-points) on 4 vCPUs (Intel Xeon).", "r²SCAN single point with band energies (10 atoms, 192 k-points, bands at 176 k-points): 16 s on 16 vCPUs (Intel Xeon).", "Together these used 4.3 vCPU-hours."]}}